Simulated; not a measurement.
{"material": "amorphous SiO₂/largely crystalline HfO₂ with an oxide layer of 75% Th and 25% B", "family": "dipole layers between amorphous silica and largely crystalline hafnia", "design": {"dopant": "B", "codopant": "Th", "share": 75}, "added_cations_1e14_per_cm2": {"B": 1.81, "Th": 5.44}, "method": "Learned potentials made this structure. NEP89 quenched the two films, and PET-MAD relaxed them, and then, with every mass set to 25 u, melted the middle of the stack at 5000 K, held it at 3200 K for 4.5 ps, cooled it to 1400 K in 9 ps and then to 100 K, and relaxed it. r²SCAN at 500 eV (PAW, Γ point, dipole correction) then relaxed it for up to 12 steps, towards 0.12 eV/Å. Atoms tagged 0 stayed where the potentials put them, and those tagged 2 moved as one body. The undoped stacks' and crystalline oxides' values were calculated beforehand in the DFT code, with the same PAW files. A threshold shift is the vacuum step of a blank, which is the same stack with a layer of HfO₂, less this stack's.", "check_against_measurements": "This method missed its check: for six elements, differences between mean shifts were 0.32 V off, where 0.25 was allowed and predicting no change gives 0.44. That supports a large change's direction, and not its size. The other quantities are unchecked. No measured shift was compared for B. No measured shift was compared for Th.", "limits": "There is no silicon channel, gate metal or fixed charge, and the layer was put at the interface by hand. The potentials have no explicit long-range electrostatics. PET-MAD's energies favour large dipoles more than r²SCAN's do, so it probably exaggerates differences between layers. The slab's free faces can set its gap. The melt's height is fixed by an assumed volume for each oxide, which the added thickness mostly repeats.", "note": "This is one small glass. Its step scatters from glass to glass by 0.6 to 1.2 V, depending on the layer, so only the mean of many is a prediction. A state's shares are as the DFT code divides it among the atoms, and another division would give other shares.", "zero_of_the_shifts": "The blank only adds HfO₂ to HfO₂, which should shift nothing, yet its vacuum step lies 0.26 ± 0.05 V from that of the stack with no layer, for an unknown cause. So the zero of these shifts is unsure by about that much, and those from the blank were mostly more negative than the measured ones.", "threshold_shift_of_all_cells_V": {"mean": -0.376, "standard_error": 0.064, "cells": 128, "mean_from_the_stack_with_no_layer": -0.111}, "r2SCAN": {"vacuum_step_hafnia_less_silica_eV": -1.775, "slab_gap_eV": 4.349, "highest_filled_state_shares": {"O": 0.94, "Si": 0.02, "Hf": 0.0, "Th": 0.04, "B": 0.0}, "lowest_empty_state_shares": {"O": 0.41, "Si": 0.0, "Hf": 0.58, "Th": 0.01, "B": 0.0}, "threshold_shift_V": -0.016, "largest_force_left_eV_per_angstrom": 0.06, "dopants": {"B": {"effective_coordination_number": 2.92, "oxygen_bond_angstrom": 1.375, "share_of_its_oxygens_on_Si": 0.0, "share_of_its_oxygens_on_Hf": 0.5}, "Th": {"effective_coordination_number": 4.94, "oxygen_bond_angstrom": 2.3, "share_of_its_oxygens_on_Si": 0.46, "share_of_its_oxygens_on_Hf": 0.29}}, "Si_O_Si_bridges": 43, "oxygens_on_one_Si": 10, "O_O_bonds": 0}, "structure_from_the_learned_potentials": {"cell_angstrom": [10.5, 10.5, 30.0], "elements": "O O Si O Si O Si O O O O Si O Si O O Si O O O O O O Si O O O O Si O O O Si Si Si O O Si O O Si O Si O O Si Si O O Si O Si Si O Si Si O O O O O O O O O O O Si O O Si Si Hf O O Hf O Hf Hf O O O O O O Hf O Hf O O O O O Hf Hf O Hf Hf O O Hf Hf O O Hf Hf Hf O O Hf O Hf O O O O O O Hf Hf O O O Hf O Hf O O O O O O O O O O O O Hf O O O Hf Hf O O Th O O O O Th O O O O O Th Th B B O O O O Th Th", "tags": "11100011000100101010111111001111011110100100110001010000101110011011010122222211221222221121222212211121121121211122221212121121112111112112112111111111111111111111111", "positions_angstrom": [[5.736, 2.06, 13.288], [3.035, 5.555, 10.305], [2.205, 6.653, 11.127], [10.055, 2.446, 9.29], [4.059, 4.326, 6.34], [10.076, 6.903, 8.132], [1.382, 6.018, 14.046], [6.955, 2.767, 10.81], [9.13, 8.247, 6.254], [6.52, 6.773, 8.095], [8.006, 0.011, 6.186], [4.323, 8.736, 10.867], [5.602, 4.932, 6.275], [1.937, 6.441, 6.033], [1.258, 7.423, 10.07], [5.473, 0.71, 6.923], [6.952, 5.615, 12.244], [7.048, 4.171, 8.327], [8.086, 6.748, 12.511], [9.766, 10.467, 8.039], [8.748, 0.444, 10.453], [5.473, 7.962, 10.072], [3.371, 7.651, 11.65], [3.025, 0.679, 9.753], [4.819, 3.752, 9.834], [10.177, 8.314, 12.178], [3.003, 5.303, 5.494], [2.064, 6.485, 7.658], [8.817, 0.365, 12.035], [7.292, 4.185, 13.008], [1.454, 0.921, 10.164], [4.05, 4.325, 17.055], [3.913, 1.186, 6.767], [8.607, 8.095, 11.77], [6.419, 3.971, 9.836], [4.885, 9.446, 12.196], [1.368, 6.221, 12.404], [9.46, 9.825, 6.549], [6.854, 5.312, 10.651], [7.665, 1.368, 8.38], [1.809, 9.397, 6.29], [8.09, 7.965, 10.198], [6.841, 5.403, 7.272], [6.835, 9.361, 8.299], [7.968, 9.499, 12.413], [0.879, 2.448, 10.288], [6.793, 7.977, 9.154], [0.389, 10.054, 5.765], [3.007, 0.001, 6.057], [0.386, 9.486, 13.173], [3.948, 2.685, 6.048], [3.348, 4.274, 9.393], [1.074, 7.456, 8.493], [0.328, 6.162, 5.728], [9.141, 1.09, 9.055], [9.542, 6.713, 6.606], [10.369, 0.331, 12.405], [3.537, 4.511, 7.821], [3.858, 1.305, 10.982], [1.988, 9.563, 13.348], [2.045, 3.36, 9.641], [3.166, 1.264, 8.212], [1.465, 8.93, 7.853], [0.516, 2.975, 11.789], [5.559, 6.164, 12.783], [2.218, 7.992, 5.528], [2.473, 2.421, 13.461], [6.964, 2.674, 12.438], [8.254, 5.712, 6.492], [3.454, 9.594, 9.799], [6.946, 0.243, 7.429], [0.97, 2.998, 13.397], [9.828, 8.827, 24.068], [2.824, 2.33, 22.499], [8.073, 4.734, 24.495], [8.076, 0.92, 22.98], [9.822, 2.332, 22.496], [4.575, 0.92, 22.983], [4.564, 5.189, 19.094], [8.079, 1.204, 20.773], [2.824, 7.578, 22.483], [1.076, 9.972, 24.5], [8.05, 2.488, 15.906], [8.079, 9.976, 24.501], [9.826, 5.05, 22.68], [6.326, 8.829, 24.072], [6.324, 10.304, 22.691], [1.077, 6.165, 22.963], [10.004, 9.56, 14.558], [8.326, 10.404, 16.932], [4.572, 9.975, 24.506], [9.841, 9.177, 18.758], [9.831, 7.578, 22.48], [2.826, 3.583, 24.081], [6.325, 3.586, 24.076], [8.073, 2.29, 24.452], [2.786, 2.507, 20.405], [9.824, 3.584, 24.078], [9.827, 10.304, 22.684], [1.824, 3.222, 16.675], [4.584, 10.393, 19.244], [8.091, 5.225, 18.988], [4.577, 2.288, 24.456], [5.486, 1.741, 15.999], [6.323, 7.83, 20.343], [1.076, 0.919, 22.978], [9.795, 2.585, 20.368], [1.028, 6.433, 20.842], [1.076, 7.529, 24.439], [9.814, 7.858, 20.358], [1.076, 4.728, 24.496], [1.005, 5.192, 19.273], [0.051, 2.123, 14.401], [2.628, 3.881, 18.776], [6.326, 5.051, 22.675], [8.078, 7.536, 24.434], [6.321, 2.331, 22.496], [2.828, 5.048, 22.682], [2.839, 7.821, 20.348], [8.076, 6.169, 22.961], [8.068, 8.966, 20.527], [4.577, 4.732, 24.497], [8.115, 6.433, 20.723], [2.825, 8.826, 24.071], [1.04, 3.73, 20.67], [8.022, 10.403, 19.011], [1.071, 2.285, 24.453], [0.8, 0.006, 17.02], [7.867, 5.454, 16.89], [9.905, 6.509, 18.769], [6.328, 7.581, 22.482], [2.912, 9.2, 18.784], [6.255, 9.218, 18.776], [4.581, 8.964, 20.68], [6.356, 3.918, 18.548], [6.252, 6.397, 18.902], [4.579, 7.535, 24.434], [2.887, 1.193, 18.894], [6.353, 2.566, 20.318], [2.826, 10.303, 22.687], [4.574, 1.19, 20.85], [6.291, 1.19, 18.871], [4.576, 6.167, 22.961], [1.172, 10.395, 19.042], [6.064, 6.245, 15.588], [1.082, 1.188, 20.782], [6.217, 3.781, 16.163], [2.911, 6.364, 14.506], [9.886, 3.954, 18.668], [9.835, 1.274, 18.84], [1.093, 8.931, 20.54], [10.014, 8.439, 16.407], [4.543, 6.428, 20.798], [7.89, 7.734, 16.101], [4.574, 3.698, 20.44], [0.908, 4.469, 14.084], [8.056, 3.739, 20.448], [10.314, 2.024, 16.532], [7.003, 0.451, 15.207], [2.833, 3.736, 17.356], [7.271, 6.539, 16.194], [2.768, 6.353, 18.898], [8.114, 1.573, 12.856], [0.432, 6.926, 14.99], [5.179, 9.684, 14.797], [3.79, 0.765, 13.158], [4.612, 7.61, 14.057]]}, "structure_after_r2SCAN": {"cell_angstrom": [10.5, 10.5, 30.0], "elements": "O O Si O Si O Si O O O O Si O Si O O Si O O O O O O Si O O O O Si O O O Si Si Si O O Si O O Si O Si O O Si Si O O Si O Si Si O Si Si O O O O O O O O O O O Si O O Si Si Hf O O Hf O Hf Hf O O O O O O Hf O Hf O O O O O Hf Hf O Hf Hf O O Hf Hf O O Hf Hf Hf O O Hf O Hf O O O O O O Hf Hf O O O Hf O Hf O O O O O O O O O O O O Hf O O O Hf Hf O O Th O O O O Th O O O O O Th Th B B O O O O Th Th", "tags": "11100011000100101010111111001111011110100100110001010000101110011011010122222211221222221121222212211121121121211122221212121121112111112112112111111111111111111111111", "positions_angstrom": [[5.7, 2.129, 13.269], [3.084, 5.574, 10.279], [2.215, 6.64, 11.093], [10.055, 2.446, 9.29], [4.059, 4.326, 6.34], [10.076, 6.903, 8.132], [1.304, 5.936, 13.967], [6.954, 2.747, 10.785], [9.13, 8.247, 6.254], [6.52, 6.773, 8.095], [8.006, 0.011, 6.186], [4.326, 8.747, 10.861], [5.602, 4.932, 6.275], [1.937, 6.441, 6.033], [1.264, 7.424, 10.063], [5.473, 0.71, 6.923], [6.94, 5.612, 12.216], [7.048, 4.171, 8.327], [8.098, 6.715, 12.502], [9.766, 10.467, 8.039], [8.695, 0.402, 10.414], [5.484, 7.963, 10.092], [3.35, 7.666, 11.639], [3.028, 0.68, 9.749], [4.823, 3.733, 9.833], [10.176, 8.273, 12.123], [3.003, 5.303, 5.494], [2.064, 6.485, 7.658], [8.789, 0.325, 11.983], [7.268, 4.174, 12.998], [1.456, 0.922, 10.145], [3.912, 4.118, 16.78], [3.913, 1.186, 6.767], [8.605, 8.053, 11.738], [6.419, 3.962, 9.822], [4.863, 9.476, 12.189], [1.364, 6.149, 12.337], [9.46, 9.825, 6.549], [6.873, 5.295, 10.632], [7.665, 1.368, 8.38], [1.809, 9.397, 6.29], [8.098, 7.935, 10.176], [6.841, 5.403, 7.272], [6.835, 9.361, 8.299], [7.95, 9.456, 12.388], [0.885, 2.45, 10.257], [6.793, 7.977, 9.154], [0.389, 10.054, 5.765], [3.007, 0.001, 6.057], [0.347, 9.466, 13.105], [3.948, 2.685, 6.048], [3.361, 4.271, 9.39], [1.074, 7.456, 8.493], [0.328, 6.162, 5.728], [9.141, 1.09, 9.055], [9.542, 6.713, 6.606], [10.352, 0.292, 12.299], [3.537, 4.511, 7.821], [3.836, 1.309, 10.993], [1.942, 9.554, 13.325], [2.049, 3.374, 9.636], [3.166, 1.264, 8.212], [1.465, 8.93, 7.853], [0.47, 2.978, 11.734], [5.546, 6.172, 12.72], [2.218, 7.992, 5.528], [2.451, 2.492, 13.388], [6.951, 2.664, 12.402], [8.254, 5.712, 6.492], [3.46, 9.598, 9.789], [6.946, 0.243, 7.429], [0.918, 2.98, 13.325], [9.671, 8.653, 23.774], [2.668, 2.156, 22.206], [7.916, 4.56, 24.201], [7.92, 0.746, 22.686], [9.666, 2.158, 22.203], [4.418, 0.746, 22.689], [4.434, 5.0, 18.781], [7.927, 1.039, 20.51], [2.668, 7.403, 22.189], [0.919, 9.798, 24.206], [7.884, 2.315, 15.684], [7.922, 9.802, 24.207], [9.67, 4.876, 22.386], [6.17, 8.654, 23.778], [6.168, 10.13, 22.397], [0.921, 5.991, 22.669], [9.903, 9.556, 14.447], [8.233, 10.261, 16.743], [4.416, 9.801, 24.212], [9.684, 9.017, 18.549], [9.674, 7.404, 22.186], [2.67, 3.409, 23.787], [6.169, 3.412, 23.782], [7.917, 2.116, 24.158], [2.643, 2.341, 20.118], [9.668, 3.41, 23.785], [9.671, 10.13, 22.39], [1.683, 3.024, 16.412], [4.439, 10.215, 18.969], [7.93, 5.046, 18.678], [4.421, 2.114, 24.162], [5.313, 1.591, 15.795], [6.169, 7.652, 20.055], [0.919, 0.745, 22.685], [9.644, 2.436, 20.093], [0.874, 6.242, 20.542], [0.919, 7.355, 24.145], [9.664, 7.66, 20.081], [0.92, 4.554, 24.202], [0.856, 5.015, 18.958], [-0.004, 2.026, 14.241], [2.484, 3.7, 18.501], [6.169, 4.877, 22.381], [7.922, 7.361, 24.14], [6.164, 2.156, 22.202], [2.671, 4.874, 22.388], [2.696, 7.628, 20.045], [7.92, 5.994, 22.667], [7.909, 8.781, 20.287], [4.421, 4.558, 24.203], [7.965, 6.248, 20.424], [2.669, 8.652, 23.777], [0.884, 3.569, 20.374], [7.876, 10.235, 18.806], [0.915, 2.111, 24.159], [0.675, -0.173, 16.819], [7.709, 5.328, 16.603], [9.759, 6.348, 18.463], [6.171, 7.407, 22.188], [2.772, 9.015, 18.506], [6.119, 9.042, 18.512], [4.429, 8.789, 20.398], [6.207, 3.752, 18.258], [6.1, 6.233, 18.609], [4.423, 7.36, 24.14], [2.744, 1.02, 18.625], [6.197, 2.408, 20.02], [2.669, 10.128, 22.393], [4.421, 1.019, 20.563], [6.153, 1.012, 18.609], [4.42, 5.993, 22.668], [1.041, 10.221, 18.81], [5.829, 6.163, 15.474], [0.943, 1.023, 20.517], [6.044, 3.622, 15.789], [2.819, 6.197, 14.483], [9.731, 3.773, 18.358], [9.694, 1.099, 18.612], [0.958, 8.738, 20.273], [9.835, 8.324, 16.235], [4.386, 6.247, 20.497], [7.702, 7.63, 15.852], [4.426, 3.53, 20.149], [0.73, 4.429, 14.03], [7.905, 3.569, 20.152], [10.135, 1.851, 16.331], [6.881, 0.277, 15.047], [2.693, 3.541, 17.083], [7.082, 6.434, 15.98], [2.613, 6.177, 18.583], [8.06, 1.518, 12.803], [0.352, 6.889, 14.86], [5.024, 9.581, 14.776], [3.707, 0.761, 13.155], [4.465, 7.542, 14.016]]}, "run_times": ["melt and quench of 2 cells with the learned potential PET-MAD, 64 runs (167 atoms): 2,367 to 5,486 s each on 4 vCPUs (AMD EPYC, Intel Xeon).", "r²SCAN relaxation, 128 runs (167 atoms): 151 to 1,305 s each on 16 vCPUs (AMD EPYC, Intel Xeon).", "HSE06 single point, 4 runs (167 atoms): 779 to 1,494 s each on 16 vCPUs (AMD EPYC, Intel Xeon)."]}